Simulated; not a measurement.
{"formula": "Li6NI2Br", "space_group": "I4/m", "property": "band gap", "method": {"name": "HSE06, without phonons or spin–orbit coupling, but for the values that name the coupling", "program": "dft", "known_error": "In our tests on 150 semiconductors to which it gave 1 to 4 eV, HSE06 missed the measured gap by 0.3 eV on average, and was up to about 1 eV too narrow in ionic ones."}, "notes": ["The change that spin–orbit coupling makes to the gap is from HSE06 made self-consistent with it.", "Coordinates of k are in the reciprocal axes of the conventional cell."], "caution": "The crystal's structure or ground state is in some doubt; see the notes after the results.", "values": {"band_gap_eV": 3.54, "gap_type": "indirect", "valence_top_at": "zone-boundary point k = (0.5, 0.5, 0)", "conduction_bottom_at": "Γ", "least_direct_gap_eV": 3.67, "least_direct_gap_at": "Γ", "band_gap_with_spin_orbit_eV": 3.53, "least_direct_gap_with_spin_orbit_eV": 3.6}, "structure": {"cell": {"a": 6.525, "c": 9.29}, "sites": [["Li", "4e", 0, 0, 0.2071], ["Li", "8h", 0.147, 0.2558, 0], ["N", "2a", 0, 0, 0], ["I", "4d", 0, 0.5, 0.25], ["Br", "2b", 0, 0, 0.5]], "relaxed_in": "r²SCAN", "starting_structure": "a calculated one, made by putting other elements into a structure from the Materials Project or the Crystallography Open Database and relaxing it with the learned potential PET-OMat"}, "ground_state": {"method": "r²SCAN", "program": "dft", "energy_above_hull_meV_per_atom": 10, "band_gap_eV": 3.07, "band_gap_with_spin_orbit_eV": 3.06, "magnetic_order": "none"}, "notes_on_the_results": {"notes": ["The remaining notes are on the crystal's structure and ground state.", "The crystal's relaxation began in space group C2/m with 10 atoms in the primitive cell, and ended within 0.03 Å of the higher symmetry of space group I4/m.", "The competing phase LiI in space group P6_3mc has its ions in tetrahedra, and isn't the usual form, which is rock salt."]}, "run_times": {"this_property": ["HSE06 single point with band energies (10 atoms, 3×3×3 k-mesh, bands at 6 k-points): 7 s on 16 vCPUs (Intel Xeon).", "HSE06 single point (10 atoms, 16 k-points): 10 s on 16 vCPUs (Intel Xeon).", "HSE06+SOC single point (10 atoms, 16 k-points): 13 s on 16 vCPUs (AMD EPYC).", "Together these used 8.0 vCPU-minutes."]}}